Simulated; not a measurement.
{"film": "amorphous In–Ga oxide (In:Ga = 1:5)", "defect": "none", "method": "Plane-wave PAW DFT in VASP 6.6.1, with the potentials In_d, Ga_d_GW, Zn, O and H, at 450 eV, in a periodic amorphous cell of about 72 metal atoms, made self-consistent at the one k-point (¼, ¼, ¼). Each run begins with a rough one in PBEsol, which in a charged cell gives a BRMIX warning, as it starts from neutral atoms. Every run is a single point at a structure that r²SCAN relaxed in our DFT code, in a cell that a learned potential had quenched. r²SCAN and LAK are meta-GGAs, and HSE06 is a screened hybrid. A quadrupole coupling, as NMR sees it, is C_Q = eQV_zz/h, where V_zz is the largest principal value in size of the electric field gradient at the nucleus, with the atoms at rest and no spin. η is that tensor's asymmetry, from 0 to 1, and near 1 the sign of C_Q means little. Q is 2.85783 for ²H, −25.58 for ¹⁷O, 772 for ¹¹⁵In, 107 for ⁷¹Ga and 122 for ⁶⁷Zn, in mb (Pyykkö, Mol. Phys. 116, 1328, 2018), the last good to 8%. The cores are frozen, so their polarisation is left out. Semicore r²SCAN frees the s and p shells under the metals' d shells, with their _sv_GW potentials at 520 eV. In, Ga and Zn count as bonded to O within 2.65, 2.35 and 2.5 Å, and to H within 2.45, 2.2 and 2.25, and H to O within 1.3.", "film's_making": "The film is modelled by 8 cubic, periodic and stoichiometric cells of 180 atoms, with no surface and no hydrogen of their own. A learned potential cooled each from a melt, at 10 K/ps from 1,900 to 700 K, at no pressure. r²SCAN relaxed the cells to zero pressure, though a cube keeps a shear stress of about 1 GPa, and aged them: it put a vacancy (neutral, and +2) or a proton at each O, or a hydride beside each metal atom, relaxed, undid that and relaxed again, and kept any form that was over 0.04 eV lower with no O–O or metal–metal bond. A wider search can still find lower ones. A sputtered or ALD film isn't made so, and its structure may differ.", "known_errors": "Against PySCF's r²SCAN with all electrons in 11 small molecules, the gradients at In, Ga and Zn were on average 10 to 12% too small with the usual potentials, and 2 to 4% with semicore ones, which free the next s and p shells. With either they were about 4% too small at O, and 3% too large at H. In four cells of amorphous InGaZnO₄, semicore potentials raised In's by 10%, Ga's by 9% and Zn's by 4%. No value here is corrected for that. In five defects' cells with the usual potentials, a cutoff of 600 eV or four k-points moved an element's in r²SCAN by under 1% on average. No larger cell was tried, and no second code has repeated a film.", "lab_check": "Against seven measured couplings of Zn, Ga and O in crystalline oxides and hydroxides, r²SCAN's median miss was 20%, which misses our bar of 15%, LAK's 20% and HSE06's 18%. r²SCAN's were 20 to 26% too small at three Ga, 43% at the one Zn, and up to 17% too large at three O. With semicore potentials, which we tried afterwards, its median miss was 18%. We found none at In or H, or in a film.", "series": "Quadrupole couplings: perfect cells of amorphous In–Ga oxide (In:Ga = 1:5)", "cell": {"name": "cell 3", "atoms": "In12 Ga60 O108", "side_Å": 13.06, "film's_density_g/cm³": 5.5}, "¹¹⁵In": {"columns": "the atom (and its neighbours), its shortest and longest bonds in Å, C_Q in MHz in r²SCAN, LAK, HSE06 and semicore r²SCAN, and η in r²SCAN", "rows": ["0 (6 O) 2.08 2.65 -246 -244 -259 -266 0.29", "1 (5 O) 2.04 2.28 -270 -268 -286 286 0.97", "2 (6 O) 2.11 2.23 -71 -70 -75 -79 0.79", "3 (5 O) 2.04 2.60 -206 -203 -217 -227 0.99", "4 (6 O) 2.07 2.36 -176 -173 -185 -198 0.93", "5 (5 O) 2.07 2.30 88 88 96 99 0.58", "6 (6 O) 2.01 2.52 -377 -377 -396 -390 0.42", "7 (5 O) 2.08 2.26 -239 -236 -251 -276 0.53", "8 (6 O) 2.05 2.55 252 250 264 272 0.55", "9 (6 O) 2.08 2.57 -186 -186 -195 -189 0.61", "10 (5 O) 2.06 2.18 254 252 268 284 0.73", "11 (6 O) 2.08 2.26 138 136 144 152 0.90"], "mean_size_of_C_Q_MHz": {"all": {"r²SCAN": 209, "LAK": 207, "HSE06": 220, "semicore r²SCAN": 226}, "the 5 with 5 O": {"r²SCAN": 212, "LAK": 209, "HSE06": 224, "semicore r²SCAN": 234}, "the 7 with 6 O": {"r²SCAN": 207, "LAK": 205, "HSE06": 217, "semicore r²SCAN": 221}}}, "⁷¹Ga": {"columns": "the atom (and its neighbours), its shortest and longest bonds in Å, C_Q in MHz in r²SCAN, LAK, HSE06 and semicore r²SCAN, and η in r²SCAN", "rows": ["12 (4 O) 1.80 1.89 17.6 17.7 18.1 19.1 0.75", "13 (5 O) 1.88 2.04 16.4 16.5 17.0 18.4 0.76", "14 (5 O) 1.83 2.19 18.2 18.6 19.0 19.5 0.73", "15 (4 O) 1.84 1.89 10.5 10.4 10.9 11.5 0.87", "16 (4 O) 1.79 1.91 17.9 18.1 18.7 19.6 0.67", "17 (4 O) 1.78 1.87 -19.3 -19.3 -20.1 20.9 0.96", "18 (4 O) 1.83 1.86 13.2 13.4 13.9 14.6 0.81", "19 (4 O) 1.81 1.98 -24.5 -24.7 -25.4 -26.8 0.80", "20 (5 O) 1.87 1.98 15.0 15.1 15.5 16.3 0.97", "21 (4 O) 1.84 1.89 12.7 12.7 13.0 14.2 0.34", "22 (5 O) 1.85 2.04 12.1 12.3 12.5 12.4 0.89", "23 (5 O) 1.86 2.05 -15.1 -15.1 -15.7 -16.4 0.73", "24 (4 O) 1.86 1.89 21.3 21.2 21.8 23.7 0.22", "25 (4 O) 1.80 1.88 17.6 17.6 18.1 19.5 0.58", "26 (4 O) 1.81 1.89 -18.0 -18.1 -18.8 -20.0 0.93", "27 (4 O) 1.81 1.89 -17.5 -17.4 -18.1 -19.2 0.45", "28 (4 O) 1.83 1.95 25.8 25.9 26.4 28.4 0.92", "29 (4 O) 1.81 1.90 -17.1 -17.2 -17.8 -18.7 0.97", "30 (4 O) 1.82 1.87 -15.4 -15.3 -16.0 -16.8 0.97", "31 (5 O) 1.90 2.03 -14.8 -14.8 -15.3 -16.5 0.79", "32 (4 O) 1.84 1.89 -16.0 -16.0 -16.7 -17.9 0.94", "33 (4 O) 1.81 1.86 -16.7 -16.7 -17.3 -17.9 0.20", "34 (4 O) 1.78 1.91 20.9 20.9 22.0 23.0 0.55", "35 (5 O) 1.91 2.05 21.8 22.0 22.3 23.7 0.22", "36 (5 O) 1.85 2.12 16.3 16.6 16.9 16.7 0.94", "37 (6 O) 1.89 2.17 -17.4 -17.6 -17.9 -18.2 0.46", "38 (4 O) 1.82 1.89 -18.4 -18.4 -19.1 -20.0 0.79", "39 (4 O) 1.82 1.90 10.8 10.8 11.0 11.9 0.87", "40 (4 O) 1.82 1.86 -14.8 -14.7 -15.4 -16.2 0.64", "41 (5 O) 1.83 2.18 -19.9 -20.1 -20.8 -21.4 0.42", "42 (4 O) 1.79 1.91 -14.3 -14.3 -14.9 -16.0 0.75", "43 (4 O) 1.80 1.88 -13.3 -13.2 -13.8 -14.8 0.60", "44 (4 O) 1.81 1.92 -18.5 -18.5 -19.3 -20.0 0.82", "45 (4 O) 1.79 1.88 -13.2 -13.1 -13.6 -14.0 0.59", "46 (4 O) 1.87 1.99 30.3 30.6 30.7 33.6 0.62", "47 (4 O) 1.81 1.84 15.5 15.4 16.1 16.3 0.88", "48 (4 O) 1.79 1.92 14.3 14.4 15.1 15.8 0.58", "49 (4 O) 1.78 1.86 -16.6 -16.7 -17.5 -17.7 0.45", "50 (4 O) 1.85 1.87 24.9 24.8 25.4 27.5 0.24", "51 (4 O) 1.81 1.88 -15.4 -15.6 -16.1 -17.0 0.92", "52 (5 O) 1.87 2.13 -17.6 -17.7 -18.0 -19.0 0.74", "53 (5 O) 1.83 2.02 -14.8 -14.9 -15.4 -15.8 0.26", "54 (4 O) 1.81 1.86 16.5 16.4 17.0 17.4 0.18", "55 (4 O) 1.81 1.93 -23.7 -23.7 -24.9 -25.4 0.40", "56 (4 O) 1.80 1.86 10.0 10.0 10.4 11.5 0.55", "57 (5 O) 1.89 2.01 17.4 17.4 17.8 19.5 0.56", "58 (4 O) 1.83 1.86 13.9 13.8 14.2 15.1 0.38", "59 (5 O) 1.87 1.96 -17.1 -17.2 -17.5 -18.5 0.80", "60 (5 O) 1.88 2.03 10.0 10.0 10.3 11.0 0.40", "61 (4 O) 1.85 1.88 -10.2 -10.3 -10.9 -10.9 0.65", "62 (4 O) 1.82 1.87 12.4 12.5 12.8 13.8 0.68", "63 (4 O) 1.80 1.87 -23.0 -23.0 -24.0 -25.2 0.74", "64 (5 O) 1.85 2.09 14.7 14.8 15.2 15.8 0.31", "65 (5 O) 1.90 2.03 -17.5 -17.6 -18.1 -19.0 0.78", "66 (5 O) 1.84 2.05 -19.4 -19.7 -20.2 -21.4 0.88", "67 (4 O) 1.83 1.86 8.2 8.2 8.3 9.5 0.54", "68 (4 O) 1.81 1.90 -23.7 -23.5 -24.6 -25.6 0.70", "69 (5 O) 1.87 2.14 -18.9 -19.2 -19.6 -20.7 0.64", "70 (5 O) 1.88 2.05 22.3 22.5 22.9 23.9 0.91", "71 (5 O) 1.83 2.12 -23.5 -23.7 -24.5 -25.5 0.73"], "mean_size_of_C_Q_MHz": {"all": {"r²SCAN": 17.1, "LAK": 17.1, "HSE06": 17.7, "semicore r²SCAN": 18.6}, "the 39 with 4 O": {"r²SCAN": 17.0, "LAK": 17.0, "HSE06": 17.6, "semicore r²SCAN": 18.6}, "the 20 with 5 O": {"r²SCAN": 17.1, "LAK": 17.3, "HSE06": 17.7, "semicore r²SCAN": 18.6}}}, "¹⁷O": {"columns": "the atom (and its neighbours), its shortest and longest bonds in Å, C_Q in MHz in r²SCAN, LAK, HSE06 and semicore r²SCAN, and η in r²SCAN", "rows": ["72 (In2Ga) 1.80 2.15 5.13 4.80 5.31 5.14 0.80", "73 (Ga3) 1.89 1.98 5.01 4.63 5.23 5.01 0.48", "74 (InGa2) 1.80 2.18 4.44 4.10 4.64 4.45 0.66", "75 (Ga2) 1.78 1.80 4.47 4.07 4.71 4.48 0.77", "76 (Ga3) 1.81 1.89 5.76 5.39 5.97 5.78 0.08", "77 (Ga3) 1.84 2.14 3.56 -3.36 -3.64 3.56 0.99", "78 (InGa2) 1.84 2.15 5.42 5.14 5.58 5.43 0.16", "79 (Ga3) 1.87 1.92 5.37 5.07 5.51 5.39 0.39", "80 (InGa2) 1.84 2.14 4.52 4.25 4.71 4.53 0.54", "81 (Ga3) 1.85 1.87 7.01 6.63 7.18 7.04 0.18", "82 (InGa2) 1.83 2.07 5.99 5.66 6.16 6.00 0.34", "83 (InGa2) 1.86 2.09 6.99 6.64 7.14 7.00 0.68", "84 (InGa2) 1.86 2.06 4.71 4.33 4.92 4.72 0.35", "85 (InGa2) 1.84 2.08 4.47 4.23 4.63 4.48 0.30", "86 (Ga3) 1.85 2.03 5.09 4.84 5.23 5.10 0.88", "87 (InGa2) 1.81 2.57 4.78 4.48 4.92 4.80 0.96", "88 (Ga3) 1.81 2.06 5.18 4.76 5.41 5.19 0.34", "89 (Ga2) 1.79 1.80 -6.95 -6.55 -7.20 -6.98 0.22", "90 (Ga3) 1.88 2.07 5.37 5.01 5.58 5.37 0.06", "91 (InGa2) 1.81 2.11 5.02 4.71 5.23 5.03 0.59", "92 (In2Ga) 1.85 2.27 4.83 4.49 5.04 4.83 0.89", "93 (InGa2) 1.87 2.08 6.31 6.00 6.46 6.32 0.28", "94 (InGa2) 1.83 2.10 5.55 5.07 5.82 5.57 0.24", "95 (Ga3) 1.84 1.92 7.16 6.76 7.33 7.19 0.27", "96 (Ga3) 1.89 1.91 5.07 4.83 5.21 5.09 0.63", "97 (Ga3) 1.83 1.88 5.86 5.50 6.07 5.89 0.12", "98 (Ga3) 1.85 1.93 6.71 6.35 6.90 6.74 0.13", "99 (InGa2) 1.81 2.14 4.86 4.52 5.00 4.87 0.30", "100 (InGa2) 1.84 2.24 5.34 5.08 5.48 5.37 0.29", "101 (In3) 2.07 2.09 4.34 4.01 4.55 4.35 0.20", "102 (Ga3) 1.87 1.88 6.12 5.77 6.30 6.14 0.36", "103 (In4) 2.08 2.55 -3.96 -3.72 -4.14 -3.95 0.93", "104 (Ga3) 1.86 1.87 5.98 5.60 6.16 6.00 0.18", "105 (Ga3) 1.82 1.96 4.99 4.59 5.20 5.01 0.58", "106 (Ga3) 1.83 2.04 6.02 5.64 6.20 6.03 0.36", "107 (InGa2) 1.84 2.09 4.81 4.45 5.05 4.82 0.33", "108 (In2Ga) 1.86 2.26 3.95 3.68 4.15 3.96 0.79", "109 (Ga3) 1.85 2.05 4.46 4.18 4.60 4.48 0.21", "110 (InGa2) 1.80 2.34 6.19 5.76 6.41 6.21 0.52", "111 (InGa2) 1.83 2.34 5.69 5.35 5.85 5.70 0.63", "112 (InGa2) 1.88 2.16 6.58 6.20 6.80 6.60 0.30", "113 (InGa2) 1.88 2.10 6.77 6.39 6.95 6.76 0.28", "114 (InGa2) 1.81 2.38 5.25 4.88 5.45 5.27 0.72", "115 (Ga3) 1.83 1.95 5.44 5.01 5.69 5.46 0.04", "116 (Ga3) 1.81 1.94 6.38 5.96 6.55 6.38 0.45", "117 (In3Ga) 1.85 2.26 -1.68 -1.57 -1.80 -1.68 0.53", "118 (Ga3) 1.83 2.01 5.21 4.88 5.36 5.23 0.70", "119 (Ga3) 1.87 1.91 5.97 5.69 6.11 5.99 0.04", "120 (Ga3) 1.84 1.97 5.26 4.89 5.46 5.28 0.64", "121 (Ga3) 1.83 1.98 4.69 4.33 4.90 4.70 0.62", "122 (Ga3) 1.87 2.00 5.17 4.90 5.29 5.17 0.38", "123 (Ga4) 1.96 2.19 -2.07 -2.00 -2.12 -2.07 0.29", "124 (Ga3) 1.86 1.91 6.80 6.40 6.96 6.81 0.12", "125 (Ga3) 1.78 2.03 4.84 4.49 5.04 4.85 0.41", "126 (Ga3) 1.84 2.02 3.91 3.69 4.04 3.93 0.70", "127 (InGa2) 1.81 2.30 5.66 5.27 5.86 5.67 0.44", "128 (Ga3) 1.86 1.94 4.96 4.69 5.07 4.98 0.28", "129 (Ga3) 1.90 1.95 6.60 6.28 6.75 6.62 0.10", "130 (InGa2) 1.84 2.26 6.10 5.74 6.28 6.12 0.49", "131 (InGa2) 1.84 2.18 -5.58 -5.34 -5.71 -5.59 0.86", "132 (In2Ga) 1.93 2.25 -2.58 -2.38 -2.74 -2.57 0.68", "133 (Ga3) 1.82 2.12 5.26 4.89 5.45 5.28 0.96", "134 (InGa2) 1.84 2.33 5.43 5.19 5.58 5.46 0.30", "135 (Ga3) 1.85 1.87 -3.75 -3.60 -3.81 -3.75 0.84", "136 (InGa3) 1.86 2.60 3.42 3.20 3.56 3.43 0.91", "137 (Ga3) 1.84 2.05 4.71 4.40 4.86 4.73 0.42", "138 (InGa2) 1.81 2.22 -1.61 -1.54 -1.63 -1.61 0.58", "139 (Ga3) 1.85 1.94 6.15 5.81 6.32 6.18 0.42", "140 (Ga3) 1.86 2.18 5.68 5.44 5.77 5.69 0.63", "141 (Ga3) 1.87 1.94 6.55 6.29 6.67 6.57 0.49", "142 (In2Ga) 1.88 2.15 5.49 5.03 5.78 5.48 0.43", "143 (InGa2) 1.83 2.18 5.93 5.58 6.13 5.94 0.58", "144 (Ga3) 1.86 1.93 6.20 5.79 6.42 6.22 0.12", "145 (In2Ga) 1.88 2.09 6.15 5.66 6.42 6.16 0.42", "146 (Ga3) 1.81 1.95 5.76 5.35 5.99 5.77 0.06", "147 (Ga3) 1.86 1.99 5.36 5.08 5.49 5.38 0.39", "148 (InGa2) 1.82 2.23 -3.63 -3.46 -3.75 -3.65 0.68", "149 (Ga3) 1.84 2.03 5.35 5.04 5.51 5.36 0.13", "150 (InGa2) 1.86 2.13 5.87 5.40 6.13 5.88 0.25", "151 (Ga3) 1.83 2.00 4.25 3.97 4.38 4.26 0.24", "152 (Ga3) 1.81 1.94 4.20 4.00 4.32 4.21 0.78", "153 (InGa2) 1.79 2.02 5.82 5.41 6.03 5.82 0.16", "154 (InGa2) 1.82 2.13 5.39 4.99 5.65 5.41 0.22", "155 (Ga3) 1.86 1.89 5.38 5.11 5.50 5.39 0.37", "156 (InGa2) 1.85 2.08 5.40 5.15 5.56 5.41 0.87", "157 (Ga3) 1.88 2.01 3.92 3.69 4.01 3.93 0.18", "158 (InGa2) 1.78 2.11 5.70 5.33 5.90 5.71 0.14", "159 (InGa2) 1.82 2.04 4.66 4.34 4.89 4.66 0.53", "160 (Ga3) 1.86 2.09 3.67 3.47 3.78 3.69 0.50", "161 (Ga3) 1.85 1.95 7.27 6.95 7.42 7.30 0.39", "162 (InGa2) 1.84 2.04 5.16 4.68 5.43 5.15 0.70", "163 (Ga3) 1.82 2.05 4.99 4.61 5.20 5.01 0.65", "164 (InGa2) 1.81 2.28 5.38 5.08 5.53 5.40 0.93", "165 (Ga3) 1.84 2.03 4.62 4.35 4.75 4.64 0.09", "166 (In2Ga2) 1.91 2.23 -3.03 -2.86 -3.14 -3.03 0.82", "167 (Ga3) 1.85 1.93 6.21 5.83 6.42 6.23 0.20", "168 (InGa2) 1.84 2.17 5.54 5.13 5.77 5.55 0.33", "169 (Ga3) 1.88 1.91 7.50 7.16 7.66 7.52 0.17", "170 (Ga3) 1.86 2.13 5.72 5.39 5.89 5.74 0.27", "171 (In2Ga2) 1.83 2.36 -3.70 -3.55 -3.79 -3.71 0.72", "172 (InGa2) 1.85 2.14 5.50 5.08 5.77 5.52 0.30", "173 (Ga3) 1.83 2.04 5.50 5.13 5.71 5.52 0.23", "174 (InGa3) 1.87 2.65 2.93 2.76 3.01 2.94 0.50", "175 (In2Ga2) 1.84 2.52 3.47 3.28 3.59 3.47 0.62", "176 (Ga3) 1.87 1.89 6.13 5.77 6.30 6.16 0.27", "177 (Ga2) 1.79 1.79 5.43 5.09 5.57 5.45 0.89", "178 (Ga3) 1.83 2.12 4.69 4.45 4.79 4.71 0.26", "179 (InGa2) 1.84 2.14 5.86 5.49 6.06 5.88 0.24"], "mean_size_of_C_Q_MHz": {"all": {"r²SCAN": 5.19, "LAK": 4.87, "HSE06": 5.36, "semicore r²SCAN": 5.2}, "the 3 with 2 metals": {"r²SCAN": 5.62, "LAK": 5.24, "HSE06": 5.83, "semicore r²SCAN": 5.63}, "the 97 with 3 metals": {"r²SCAN": 5.35, "LAK": 5.02, "HSE06": 5.53, "semicore r²SCAN": 5.37}, "the 8 with 4 metals": {"r²SCAN": 3.03, "LAK": 2.87, "HSE06": 3.14, "semicore r²SCAN": 3.04}}}, "run_times": ["r²SCAN ground state, with core levels and field gradients, in VASP (180 atoms): 642 s on 16 vCPUs (Intel Xeon).", "LAK ground state, with core levels and field gradients, in VASP (180 atoms): 1,088 s on 16 vCPUs (AMD EPYC).", "HSE06 ground state, with core levels and field gradients, in VASP (180 atoms): 3,442 s on 16 vCPUs (AMD EPYC).", "semicore r²SCAN ground state, with core levels and field gradients, in VASP (180 atoms): 2,413 s on 16 vCPUs (Intel Xeon)."]}